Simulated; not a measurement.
{"formula": "Ca2MgO3", "space_group": "P-3m1", "property": "Raman spectrum", "method": {"name": "harmonic modes at Γ, from force constants, Born charges and Raman tensors by perturbation theory in r²SCAN, with Placzek's formula for a powder's areas at 532 nm and 300 K, off resonance", "program": "The DFT code, with our own scripts for the modes, their symmetries and their areas", "known_error": "In our tests on 40 insulators, half of 110 measured Raman lines were met within 1.4%, and nine in ten within 7%; the line of largest area was the one that is measured strongest in 8 of 10 crystals (whose spectra we took from memory), and no efficiency was set against a measured one."}, "notes": ["Strongest means of largest area. Widths aren't calculated, and a narrow line may stand taller.", "Only a few kinds of bond are examined in naming a mode's motion, so it may also stretch others.", "The remaining notes are on the crystal's structure and ground state.", "The gap in r²SCAN is typically 20 to 30% too narrow, by our tests."], "values": {"lines_allowed_by_symmetry": 4, "strongest_line_cm-1": 320, "strongest_line_percent_of_area": 47, "strongest_line_efficiency_1e-9_per_cm_per_sr": 11, "total_efficiency_1e-9_per_cm_per_sr": 23, "lines": [{"frequency_cm-1": 166, "symmetry": "Eg", "area_percent_of_strongest": 46, "kinetic_energy_and_motion": "Ca 87%"}, {"frequency_cm-1": 320, "symmetry": "A1g", "area_percent_of_strongest": 9, "kinetic_energy_and_motion": "Ca 78%, O 22%"}, {"frequency_cm-1": 320, "symmetry": "Eg", "area_percent_of_strongest": 100, "kinetic_energy_and_motion": "O 87%"}, {"frequency_cm-1": 549, "symmetry": "A1g", "area_percent_of_strongest": 59, "kinetic_energy_and_motion": "O 78%, Ca 22%; stretches Ca–O"}], "optical_modes_by_where_symmetry_allows_them": {"Raman": "2A1g + 2Eg", "infrared": "3A2u + 3Eu"}, "mean_electronic_permittivity": 3.45}, "structure": {"cell": {"a": 3.257, "c": 7.999}, "sites": [["Ca", "2d", "1/3", "2/3", 0.323], ["Mg", "1a", 0, 0, 0], ["O", "1b", 0, 0, 0.5], ["O", "2d", "1/3", "2/3", 0.8536]], "relaxed_in": "r²SCAN", "starting_structure": "a calculated one from the Open Quantum Materials Database"}, "ground_state": {"method": "r²SCAN", "program": "dft", "energy_above_hull_meV_per_atom": 80, "magnetic_order": "none"}, "notes_on_the_results": {"notes": ["For the three strongest lines, the sites with at least 15% of the kinetic energy are: O2 (87%) in the Eg line at 320 cm⁻¹; O2 (78%) and Ca (22%) in the A1g line at 549 cm⁻¹; Ca (87%) in the Eg line at 166 cm⁻¹. An element's sites are numbered in the structure's order.", "A separate calculation of its harmonic spectrum, by frozen waves, found no imaginary mode at its own wavevectors."]}, "run_times": {"this_property": ["r²SCAN DFPT Γ-point phonons, permittivity and Born charges with their ground state (6 atoms, 144 k-points, further k-points of its own for the field's response): 19 s on 4 vCPUs (AMD EPYC).", "r²SCAN DFPT Raman tensors and χ⁽²⁾ with their ground state (6 atoms, 50 k-points, 147-point k-mesh for the density and further k-points of its own for the field's response): 11 s on 16 vCPUs (Intel Xeon).", "Together these used 4.2 vCPU-minutes."]}}